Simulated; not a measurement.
{"formula": "RhIrO4", "space_group": "Cmmm", "property": "Mössbauer parameters", "of": {"nucleus": "193Ir"}, "method": {"name": "r²SCAN", "program": "dft", "known_error": "These runs use the DFT code's usual PAW data, as the ground state did."}, "notes": ["The hyperfine field rests on the calculated magnetic order, leaves out its orbital and dipolar parts, which can be as large, and isn't given as a value. It has hardly been tested at this nucleus, and may be several times off.", "Spin–orbit coupling is left out, which can move the gradients at and beside Ir. In our tests it moved some heavy elements' by next to nothing, and Bi's in Bi₂Se₃ by over half.", "The gradients are those of the magnetic state, whose order, uneven filling of the orbitals or slight distortion can give a site a gradient or an asymmetry that the structure's symmetry forbids.", "The remaining notes are on the crystal's structure and ground state.", "Without a U, r²SCAN can turn an insulating oxide or halide with moments into a metal.", "r²SCAN can give a metal moments that are too large, or that the real one lacks, and can choose the wrong order."], "structure": {"cell": {"a": 6.321, "b": 6.378, "c": 3.128}, "sites": [["Rh", "2a", 0, 0, 0], ["Ir", "2c", 0.5, 0, 0.5], ["O", "4h", 0.1957, 0, 0.5], ["O", "4i", 0, 0.31, 0]], "relaxed_in": "r²SCAN", "starting_structure": "a calculated one from the Open Quantum Materials Database"}, "values": {"sites": {"Ir": {"isomer_shift_mm_per_s": -0.41, "quadrupole_splitting_mm_per_s": -3.46, "Vzz_1e21_V_per_m2": -20.4, "asymmetry": 0.79, "Vzz_axis": "along c", "contact_hyperfine_field_T": null}}}, "ground_state": {"method": "r²SCAN", "program": "dft", "energy_above_hull_meV_per_atom": 0, "magnetic_order": "antiferromagnetic"}, "notes_on_the_results": {"notes": ["The parameters are for atoms at rest. Velocities are for the γ ray of 73 keV. The splitting has the sign of eQVzz, for the ground level's tabulated quadrupole moment Q of +751 mb (Stone, IAEA, INDC(NDS)-0833, 2021).", "At Ir the calculation gives a contact hyperfine field of size 11.8 T.", "By Löwdin's projections in the DFT code, Ir's d orbitals hold 6.91 electrons, and dxy + dx²−y² − (dxz + dyz)/2 − dz² is −0.11, with z along the axis of Vzz. These counts move charge from anions to cations, so they compare only between sites with like neighbours, and to about 0.03 electron. A positive imbalance makes Vzz more positive, but uneven p orbitals, which aren't counted, often outweigh it.", "The isomer shift is against Ir metal, from the density at the nucleus by a straight line that is fitted to the measured shifts of 7 sites. So few sites make the known error itself unsure, and five of them are complex ions, which we calculated in salts of our own choice.", "The remaining notes are on the crystal's structure and ground state.", "Spin–orbit coupling takes the ground state's largest spin moment from 0.19 to 0.13 μB."]}, "run_times": {"this_property": ["r²SCAN single point with electric field gradients (12 atoms, 1,372 k-points, spin-polarised): 64 s on 16 vCPUs (Intel Xeon).", "r²SCAN single point with electric field gradients on a coarser k-mesh as a check (12 atoms, 720 k-points, spin-polarised): 2.9 min on 4 vCPUs (Intel Xeon).", "r²SCAN single point (12 atoms, 720 k-points, spin-polarised): 23 s on 16 vCPUs (AMD EPYC).", "Together these used 35 vCPU-minutes."]}}